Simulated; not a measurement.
{"formula": "BaGaAl", "space_group": "P4/nmm", "property": "relaxed structure and formation energy", "method": {"name": "r²SCAN", "program": "dft", "known_error": "On alloys and other crystals with few anions or none in our tests, it missed measured formation enthalpies by 0.05 eV per atom and volumes by 1.5% on average. Its competing phases and elements may have used one too. Put on one zero, their energies agreed within 0.13 meV per atom in nine of ten, but about one magnetic run in fifty ended in another state."}, "notes": ["A learned potential took the relaxation's first steps, and DFT finished it. No distortion of lower symmetry was looked for, except any that an order of spins or orbitals brings, so the crystal may be unstable against one.", "The hull is built from a list of measured and predicted phases of these elements, in the same method. Most of those were relaxed by a learned potential and then loosely by DFT, which in a few left the potential's cell as it was.", "The states at the Fermi level are averaged over about 0.1 eV.", "The formation energy is relative to bcc Ba, α-Ga and fcc Al."], "caution": "Some of these results are doubtful; see the notes after them.", "structure": {"origin_choice": 2, "cell": {"a": 4.494, "c": 8.287}, "sites": [["Ba", "2c", 0.25, 0.25, 0.3196], ["Ga", "2c", 0.25, 0.25, 0.8131], ["Al", "2a", 0.75, 0.25, 0]], "relaxed_in": "r²SCAN", "before_relaxation": {"source": "a calculated one from the Alexandria database", "space_group": "P4/nmm", "origin_choice": 2, "cell": {"a": 4.516, "c": 8.387}, "sites": [["Ba", "2c", 0.25, 0.25, 0.3194], ["Ga", "2c", 0.25, 0.25, 0.8118], ["Al", "2a", 0.75, 0.25, 0]]}}, "values": {"formation_energy_eV_per_atom": -0.458, "energy_above_hull_meV_per_atom": 0, "cohesive_energy_eV_per_atom": 3.28, "band_gap_eV": 0.0, "states_at_fermi_level_per_eV_per_atom": 0.16, "unenhanced_sommerfeld_coefficient_mJ_per_K2_per_mol_of_atoms": 0.37, "density_g_per_cm3": 4.64, "volume_Å3_per_atom": 27.9, "magnetic_order": "none", "dimensions_of_bonding": 3, "is_polar": false, "nearest_neighbours_Å": {"Ga–Al": 2.73, "Ba–Ga": 3.36}, "neighbours": {"Ba": "6 Ga (4 at 3.36, 1 at 4.09 and 1 at 4.20 Å), 4 Al at 3.47 Å and 8 Ba (4 at 4.36 and 4 at 4.49 Å)", "Ga": "4 Al at 2.73 Å and 6 Ba (4 at 3.36, 1 at 4.09 and 1 at 4.20 Å)", "Al": "4 Ga at 2.73 Å, 4 Al at 3.18 Å and 4 Ba at 3.47 Å [distorted cuboctahedron]"}, "lowest_mixture_of_other_formulas": [{"formula": "Ba3Ga2Al3", "space_group": "P6_3/mmc", "share_of_atoms": 0.593, "formation_energy_eV_per_atom": -0.426, "structure_is_from": "the Materials Project"}, {"formula": "BaGa2", "space_group": "P6/mmm", "share_of_atoms": 0.222, "formation_energy_eV_per_atom": -0.577, "structure_is_from": "the Materials Project"}, {"formula": "BaGaAl3", "space_group": "I4mm", "share_of_atoms": 0.185, "formation_energy_eV_per_atom": -0.362, "structure_is_from": "Alexandria"}], "energy_above_that_mixture_meV_per_atom": -11}, "notes_on_the_results": {"notes": ["Learned potentials relaxed some other structures of this formula and put them higher, and DFT didn't calculate them, so one may still be lower. The nearest is in space group P-6m2, and is estimated to lie about 30 meV per atom higher.", "The relaxed crystal is itself among the listed phases, one from Alexandria.", "No moments survive from a start with parallel spins.", "It has no gap, as the valence and conduction bands overlap, by at least 0.63 eV."]}, "run_times": {"relaxation_and_ground_state": ["The learned potential PET-MAD, first guess at the structure, which DFT may not use (6 atoms): 11 s on 4 vCPUs (AMD EPYC).", "r²SCAN single point, 4 runs (6 atoms): from 9 s (75 k-points, spin-polarised) to 15 s (512 k-points) on 4 vCPUs (AMD EPYC), summing to 46 s.", "r²SCAN relaxation (6 atoms, 216 k-points, 4 steps): 14 s on 4 vCPUs (AMD EPYC).", "r²SCAN single point with band energies, 3 runs (6 atoms, 294 k-points): from 9 s (bands at 10 k-points) to 18 s (bands at 144 k-points) on 4 vCPUs (AMD EPYC), summing to 37 s.", "r²SCAN single point with band energies (6 atoms, 294 k-points, bands at 420 k-points): 11 s on 16 vCPUs (AMD EPYC).", "Together these used 10 vCPU-minutes."]}}